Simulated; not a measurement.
{"formula": "NaCrO2", "space_group": "R-3m", "property": "lattice thermal conductivity", "of": {"temperature_K": 300}, "method": {"name": "the phonons' Boltzmann equation with three-phonon, four-phonon and isotope scattering but none by spins, and wave-like tunnelling between branches, on forces from r²SCAN+U", "program": "The DFT code, phono3py 4.13 and FourPhonon 1.3, with our own scripts for the force constants", "known_error": "In our test of r²SCAN near 300 K on 44 crystals that are bonded in three dimensions, it lay typically 13% above single crystals' measured values and 50% above polycrystals', and one in ten was off by a factor of 2. None of those was a metal or a magnet, or held hydrogen."}, "notes": ["The conductivity is a mean over directions, for the perfect lattice as it is at 0 K, whether or not that survives to this temperature.", "The force constants were fitted to the forces in 40 randomly displaced supercells, with Born charges found by perturbation theory with PBEsol+U, on the crystal as relaxed in that, with a U of 2.8 eV on Cr.", "The strongest bonds set the cubic forces' share, which says little of a loosely held atom.", "The carriers' medians are weighted by the heat that each mode carries, and that of the free path needn't be the product of the other two. These medians follow whichever modes still carry the heat, so more scattering can raise them.", "The carriers' speed along a direction is only its part that way, and the figures that name no direction are of the mean.", "Branches are counted from the lowest at each wavevector.", "The phonons' mesh has 3,969 wavevectors, and a listed mode's share of the heat is that of all its equivalent wavevectors together. The modes nearest Γ also stand for the longer waves that the mesh misses, so their shares, and those of the lowest frequencies, depend on the mesh.", "Tunnelling between branches is in the conductivity, and is left out of the shares of the heat and of the medians.", "The grains' walls are taken to scatter every phonon. The values by axis within one grain include tunnelling.", "The crystal is taken as perfectly ordered, and any mixing of its elements on one kind of site, as in a solid solution, would usually lower the conductivity, and greatly if their masses differ widely.", "The heat capacity and the diffusivity too are the vibrations' alone.", "Wavevectors q are in the reciprocal axes of the conventional cell.", "The remaining notes are on the crystal's structure and ground state.", "In our tests on oxides, the gap in r²SCAN with a U missed measured ones by 0.5 eV on average, and was about as often too wide as too narrow.", "r²SCAN+U can choose the wrong magnetic order, or give one to a crystal that really has none."], "caution": "The crystal's structure or ground state is in some doubt; see the notes after the results.", "structure": {"cell": {"a": 2.977, "c": 15.889}, "sites": [["Na", "3a", 0, 0, 0], ["Cr", "3b", 0, 0, 0.5], ["O", "6c", 0, 0, 0.233]], "relaxed_in": "r²SCAN+U (U = 1 eV on Cr)", "starting_structure": "a calculated one from the Materials Project"}, "values": {"conductivity_W_per_m_K": 25, "conductivity_by_axis_W_per_m_K": {"a": 32, "b": 32, "c": 11}, "isotopically_pure_conductivity_W_per_m_K": 25, "conductivity_in_100_nm_grains_W_per_m_K": 18, "conductivity_by_axis_within_one_100_nm_grain_W_per_m_K": {"a": 23, "b": 23, "c": 6.7}, "frequency_below_which_heat_is_carried_in_100_nm_grains_cm-1": {"50%": 181, "90%": 320}, "percent_of_heat_by_the_lowest_three_branches_in_100_nm_grains": 69, "lattice_thermal_diffusivity_mm2_per_s": 7.9, "isochoric_heat_capacity_MJ_per_m3_K": 3.1, "heat_carriers": {"median_free_path_nm": 28, "median_speed_km_per_s": 4.1, "median_lifetime_ps": 6.2, "percent_of_heat_capacity_that_carries_half_the_heat": 4.1}, "heat_carriers_along_the_best_direction": {"median_speed_km_per_s": 3.2, "median_lifetime_ps": 5.7, "percent_of_heat_capacity_that_carries_half_the_heat": 3.0}, "heat_carriers_along_the_worst_direction": {"median_speed_km_per_s": 2.9, "median_lifetime_ps": 11, "percent_of_heat_capacity_that_carries_half_the_heat": 0.59}, "frequency_below_which_heat_is_carried_cm-1": {"50%": 155, "90%": 305}, "percent_of_heat_by_frequency_cm-1": {"0 to 50": 8, "50 to 100": 19, "100 to 150": 22, "150 to 200": 19, "200 to 250": 14, "250 to 300": 8, "300 to 350": 6, "over 350": 4}, "percent_of_heat_by_branch": {"1": 26, "2": 27, "3": 23, "4": 9, "5": 7, "6": 5, "7 to 12": 3}, "modes_that_carry_the_most_heat": [{"branch": 3, "at": "q = (1/21, 0, 0)", "equivalent_wavevectors": 6, "frequency_cm-1": 50, "speed_km_per_s": 8.1, "lifetime_ps": 39, "percent_of_heat": 2.8}, {"branch": 1, "at": "q = (0, 1/21, 1/3)", "equivalent_wavevectors": 6, "frequency_cm-1": 42, "speed_km_per_s": 4.6, "lifetime_ps": 92, "percent_of_heat": 2.1}, {"branch": 2, "at": "q = (1/21, 0, 0)", "equivalent_wavevectors": 6, "frequency_cm-1": 32, "speed_km_per_s": 5.3, "lifetime_ps": 64, "percent_of_heat": 1.9}, {"branch": 2, "at": "q = (1/21, 0, 1/3)", "equivalent_wavevectors": 6, "frequency_cm-1": 44, "speed_km_per_s": 4.7, "lifetime_ps": 74, "percent_of_heat": 1.8}, {"branch": 3, "at": "q = (1/21, 1/21, 0)", "equivalent_wavevectors": 6, "frequency_cm-1": 87, "speed_km_per_s": 8.0, "lifetime_ps": 20, "percent_of_heat": 1.1}, {"branch": 3, "at": "q = (0, 0, 1/3)", "equivalent_wavevectors": 2, "frequency_cm-1": 51, "speed_km_per_s": 7.2, "lifetime_ps": 45, "percent_of_heat": 1.1}, {"branch": 3, "at": "q = (0, 2/21, 1/3)", "equivalent_wavevectors": 6, "frequency_cm-1": 106, "speed_km_per_s": 7.4, "lifetime_ps": 23, "percent_of_heat": 1.0}, {"branch": 2, "at": "q = (2/21, 0, 1/3)", "equivalent_wavevectors": 6, "frequency_cm-1": 66, "speed_km_per_s": 4.7, "lifetime_ps": 54, "percent_of_heat": 0.9}], "heat_capacity_weighted_anharmonic_linewidth_percent_of_frequency": 0.99, "cubic_forces_at_classical_thermal_displacements_percent_of_harmonic": 15, "four_phonon_percent_of_heat_carrying_phonons_scattering": 8, "tunnelling_percent_of_conductivity": 1}, "ground_state": {"method": "r²SCAN+U", "program": "dft", "energy_above_hull_meV_per_atom": 0, "magnetic_order": "antiferromagnetic"}, "notes_on_the_results": {"notes": ["The forces are those of the antiferromagnetic state that was calculated, at 0 K. Its spins then have less symmetry than the crystal, so the fit averages the force constants over their domains, and misses the harmonic forces by 4.5%. Heat that the spins carry is left out, and so is their scattering of phonons. That scattering would lower the lattice's part, above all where the spins are disordered. In our test at 300 K, MnF₂, MnO and MnTe, and NiO and Fe₂O₃ with a U, came out at 0.7 to 1.4 times their measured conductivities, but Cr₂O₃ at 3.4 times.", "The conductivity would be 11% higher without four-phonon scattering, and 5% lower in the relaxation-time approximation.", "Our own correction for the longest sound waves, which phono3py's mesh samples poorly, gives 6% of the conductivity.", "By the fitted force constants, the lowest optical mode at Γ is 191 cm⁻¹, moving the atoms mostly perpendicular to c, with 77% of its kinetic energy on Na and 20% on Cr; and the lowest mode of the waves that double the cell, at q = (0, 0, 3/2), is 93 cm⁻¹, moving the atoms mostly perpendicular to c, with 68% of its kinetic energy on Cr and 32% on O. A mode can be low because its atoms are heavy, so these shares needn't show which atom is held most loosely.", "A separate calculation of its harmonic spectrum, by frozen waves, found no imaginary mode at its own wavevectors.", "The remaining notes are on the crystal's structure and ground state.", "A non-collinear magnetic order, of which none was calculated, is likely to be lower.", "In its magnetic order, a distortion strains the crystal by up to 0.3% and shifts atoms by up to 0.01 Å, which is averaged out in the structure that is given."]}, "run_times": {"this_property": ["Drawing of randomly displaced supercells: 2 s on 4 vCPUs (AMD EPYC).", "r²SCAN+U single point, 44 runs (spin-polarised): from 10 s (48 atoms, 2×2×2 k-mesh) to 43 s (80 atoms, 12 k-points) on 16 vCPUs (AMD EPYC), summing to 13 min.", "PBEsol+U single point (16 atoms, 60 k-points, spin-polarised): 9 s on 4 vCPUs (AMD EPYC).", "PBEsol+U single point (16 atoms, 240 k-points, spin-polarised): 7 s on 16 vCPUs (AMD EPYC).", "PBEsol+U relaxation (16 atoms, 60 k-points, spin-polarised, 6 steps): 9 s on 16 vCPUs (AMD EPYC).", "PBEsol+U single point with band energies, 3 runs (16 atoms, 240 k-points, spin-polarised): from 9 s (bands at 28 k-points) to 15 s (bands at 127 k-points) on 16 vCPUs (AMD EPYC), summing to 33 s.", "PBEsol+U DFPT permittivity and Born charges with their ground state (16 atoms, 90 k-points, further k-points of its own for the field's response, spin-polarised): 18 s on 16 vCPUs (AMD EPYC).", "phono3py and FourPhonon, phonon Boltzmann transport with three-phonon scattering and randomly sampled four-phonon processes, after a fit of force constants to given forces (4 atoms, 3,969 three-phonon q-points): 2.4 min on 16 vCPUs (AMD EPYC).", "Together these used 4.5 vCPU-hours."]}}